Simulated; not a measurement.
{"material": "amorphous SiO₂/largely crystalline HfO₂ with an oxide layer of 50% La and 50% U", "family": "dipole layers between amorphous silica and largely crystalline hafnia", "design": {"dopant": "U", "codopant": "La", "share": 50}, "added_cations_1e14_per_cm2": {"La": 3.63, "U": 3.63}, "method": "Learned potentials made this structure. NEP89 quenched the two films, and PET-MAD relaxed them, and then, with every mass set to 25 u, melted the middle of the stack at 5000 K, held it at 3200 K for 4.5 ps, cooled it to 1400 K in 9 ps and then to 100 K, and relaxed it. r²SCAN at 500 eV (PAW, Γ point, dipole correction) then relaxed it for up to 12 steps, towards 0.12 eV/Å. Atoms tagged 0 stayed where the potentials put them, and those tagged 2 moved as one body. The undoped stacks' and crystalline oxides' values were calculated beforehand in the DFT code, with the same PAW files. A threshold shift is the vacuum step of a blank, which is the same stack with a layer of HfO₂, less this stack's.", "check_against_measurements": "This method missed its check: for six elements, differences between mean shifts were 0.32 V off, where 0.25 was allowed and predicting no change gives 0.44. That supports a large change's direction, and not its size. The other quantities are unchecked. No measured shift was compared for U.", "limits": "There is no silicon channel, gate metal or fixed charge, and the layer was put at the interface by hand. The potentials have no explicit long-range electrostatics. PET-MAD's energies favour large dipoles more than r²SCAN's do, so it probably exaggerates differences between layers. The slab's free faces can set its gap. The melt's height is fixed by an assumed volume for each oxide, which the added thickness mostly repeats.", "note": "This is one small glass. Its step scatters from glass to glass by 0.6 to 1.2 V, depending on the layer, so only the mean of many is a prediction. A state's shares are as the DFT code divides it among the atoms, and another division would give other shares.", "zero_of_the_shifts": "The blank only adds HfO₂ to HfO₂, which should shift nothing, yet its vacuum step lies 0.26 ± 0.05 V from that of the stack with no layer, for an unknown cause. So the zero of these shifts is unsure by about that much, and those from the blank were mostly more negative than the measured ones.", "threshold_shift_of_all_cells_V": {"mean": -0.339, "standard_error": 0.064, "cells": 125, "mean_from_the_stack_with_no_layer": -0.081}, "r2SCAN": {"vacuum_step_hafnia_less_silica_eV": -0.593, "slab_gap_eV": 1.267, "highest_filled_state_shares": {"O": 0.95, "Si": 0.0, "Hf": 0.05, "La": 0.0, "U": 0.0}, "lowest_empty_state_shares": {"O": 0.12, "Si": 0.0, "Hf": 0.01, "La": 0.0, "U": 0.87}, "threshold_shift_V": -0.967, "largest_force_left_eV_per_angstrom": 0.847, "dopants": {"La": {"effective_coordination_number": 5.32, "oxygen_bond_angstrom": 2.443, "share_of_its_oxygens_on_Si": 0.22, "share_of_its_oxygens_on_Hf": 0.91}, "U": {"effective_coordination_number": 4.77, "oxygen_bond_angstrom": 2.039, "share_of_its_oxygens_on_Si": 0.1, "share_of_its_oxygens_on_Hf": 0.76}}, "Si_O_Si_bridges": 44, "oxygens_on_one_Si": 8, "O_O_bonds": 0}, "structure_from_the_learned_potentials": {"cell_angstrom": [10.5, 10.5, 30.0], "elements": "O O Si O O O O Si Si O O Si O O O Si O O Si Si Si O O Si O O O Si O O Si Si O O O O O Si Si O O O Si Si O O Si O O Si O O O O O O O O O Si O Si Si O O O O Si Si O O Si O Hf O Hf O Hf Hf O O Hf Hf O O O O Hf O O O O O O O Hf O Hf O Hf O Hf O O Hf O O Hf O O O Hf O Hf O O O O O Hf O O O Hf O O O O Hf Hf O Hf Hf Hf O O O Hf O O O O O Hf O La O O O O O O O U U La U O La O O O O O La O O U O O", "tags": "01110100010100111001001000001100110001001010111011101010000110101111011111221112112122221122211211111212211122222222111112111212122112122221122211111111111111111111111111", "positions_angstrom": [[2.293, 9.936, 7.137], [7.942, 0.587, 9.837], [8.692, 7.04, 11.459], [5.683, 6.345, 10.73], [10.026, 10.475, 7.342], [9.143, 5.453, 11.667], [7.614, 9.796, 6.033], [3.198, 8.731, 6.543], [0.568, 2.601, 8.61], [9.176, 1.699, 19.988], [9.346, 1.275, 5.245], [4.05, 1.25, 10.999], [1.461, 1.271, 8.618], [9.196, 4.045, 5.377], [7.79, 10.112, 14.094], [6.845, 6.062, 9.602], [7.439, 7.202, 12.498], [6.15, 9.936, 8.189], [1.002, 10.329, 8.037], [7.99, 4.286, 11.413], [3.392, 6.002, 7.419], [3.493, 7.612, 7.696], [2.858, 5.212, 10.759], [0.441, 7.893, 5.742], [5.853, 1.203, 6.227], [0.282, 7.858, 7.384], [1.754, 5.787, 7.486], [6.083, 5.442, 6.684], [9.662, 8.296, 11.742], [5.563, 0.661, 10.732], [0.398, 6.431, 8.194], [9.341, 2.633, 6.166], [7.438, 4.565, 9.895], [3.743, 2.705, 10.271], [2.081, 8.043, 5.471], [0.166, 2.857, 7.068], [4.703, 9.292, 6.061], [3.052, 4.048, 9.652], [6.062, 10.117, 6.573], [10.09, 9.16, 5.161], [0.717, 5.206, 19.042], [6.029, 2.026, 8.688], [6.149, 6.189, 12.289], [9.2, 10.286, 5.937], [0.976, 9.42, 9.387], [1.529, 3.731, 9.198], [2.157, 9.364, 10.499], [9.614, 5.577, 7.599], [9.809, 0.541, 11.559], [0.04, 3.269, 15.994], [9.811, 2.412, 9.587], [6.267, 6.156, 8.127], [2.717, 7.856, 10.571], [4.55, 5.86, 6.218], [3.212, 0.045, 10.278], [10.116, 6.56, 5.231], [7.469, 5.895, 5.911], [5.995, 3.833, 6.688], [8.076, 2.392, 7.146], [6.405, 0.596, 9.351], [5.176, 6.45, 13.506], [9.087, 5.544, 6.022], [8.96, 1.55, 10.642], [3.85, 4.76, 8.389], [1.462, 9.695, 11.94], [1.378, 6.524, 12.441], [8.061, 7.118, 9.942], [1.866, 6.494, 10.929], [6.465, 2.39, 7.17], [8.329, 2.717, 11.601], [0.625, 6.475, 9.789], [10.349, 9.678, 12.24], [6.114, 9.784, 21.258], [10.111, 3.412, 19.458], [4.554, 0.601, 22.829], [8.046, 1.863, 24.408], [2.898, 8.161, 16.011], [9.94, 8.777, 19.273], [3.739, 6.672, 17.43], [6.292, 3.014, 24.837], [5.648, 7.295, 20.206], [9.231, 8.995, 15.268], [9.792, 4.448, 23.306], [6.332, 2.038, 20.579], [4.553, 5.851, 22.824], [9.799, 0.572, 24.782], [1.043, 0.606, 22.825], [4.548, 7.11, 24.405], [8.426, 4.126, 18.478], [5.774, 7.197, 17.243], [9.802, 8.264, 24.835], [8.049, 8.579, 23.022], [4.551, 8.578, 23.017], [6.228, 4.751, 21.153], [4.1, 5.227, 18.78], [4.547, 1.863, 24.408], [9.852, 4.552, 21.13], [4.478, 8.929, 20.316], [7.218, 1.414, 17.903], [10.494, 6.252, 17.265], [3.987, 0.551, 15.517], [1.044, 1.864, 24.407], [4.268, 5.768, 15.756], [1.043, 3.33, 23.016], [1.045, 7.114, 24.402], [7.98, 9.295, 19.485], [7.076, 4.757, 15.787], [1.278, 6.138, 20.768], [6.303, 0.573, 24.78], [4.546, 3.325, 23.013], [2.796, 5.821, 24.767], [9.799, 9.7, 23.309], [8.042, 5.856, 22.825], [2.795, 4.444, 23.303], [8.044, 3.329, 23.018], [1.038, 5.854, 22.822], [9.008, 9.528, 17.131], [2.815, 9.988, 21.088], [5.603, 9.968, 18.818], [6.12, 6.419, 15.345], [2.015, 5.705, 16.915], [2.796, 8.261, 24.834], [2.751, 4.651, 21.167], [4.511, 5.676, 20.72], [0.929, 7.886, 18.134], [6.297, 5.821, 24.781], [10.001, 9.927, 21.105], [6.296, 8.263, 24.839], [5.103, 0.824, 17.309], [6.302, 9.696, 23.311], [8.054, 0.606, 22.827], [1.156, 0.584, 20.731], [7.148, 8.682, 17.594], [6.295, 4.448, 23.308], [10.156, 7.323, 20.626], [9.794, 3.015, 24.835], [2.796, 0.572, 24.776], [8.048, 7.111, 24.409], [2.795, 3.012, 24.833], [5.109, 9.248, 13.522], [1.367, 2.426, 20.027], [1.048, 8.58, 23.011], [9.793, 5.822, 24.778], [2.799, 9.696, 23.308], [7.655, 7.763, 15.599], [7.986, 6.046, 20.395], [3.25, 0.907, 18.079], [6.773, 4.664, 12.432], [10.425, 9.868, 13.824], [6.382, 1.849, 15.174], [3.521, 8.568, 18.466], [1.158, 2.757, 14.944], [3.852, 1.319, 12.592], [7.28, 3.104, 16.892], [2.166, 9.569, 17.331], [2.785, 3.345, 18.284], [5.891, 0.214, 14.214], [5.191, 2.881, 17.395], [2.025, 6.309, 14.582], [6.186, 9.882, 16.308], [8.811, 7.138, 18.25], [9.055, 2.576, 15.937], [0.539, 3.006, 17.541], [0.063, 7.488, 15.577], [2.08, 0.868, 14.097], [0.836, 10.274, 18.912], [1.046, 10.426, 16.082], [7.444, 0.64, 20.335], [2.997, 7.234, 20.67], [10.284, 4.865, 15.794]]}, "structure_after_r2SCAN": {"cell_angstrom": [10.5, 10.5, 30.0], "elements": "O O Si O O O O Si Si O O Si O O O Si O O Si Si Si O O Si O O O Si O O Si Si O O O O O Si Si O O O Si Si O O Si O O Si O O O O O O O O O Si O Si Si O O O O Si Si O O Si O Hf O Hf O Hf Hf O O Hf Hf O O O O Hf O O O O O O O Hf O Hf O Hf O Hf O O Hf O O Hf O O O Hf O Hf O O O O O Hf O O O Hf O O O O Hf Hf O Hf Hf Hf O O O Hf O O O O O Hf O La O O O O O O O U U La U O La O O O O O La O O U O O", "tags": "01110100010100111001001000001100110001001010111011101010000110101111011111221112112122221122211211111212211122222222111112111212122112122221122211111111111111111111111111", "positions_angstrom": [[2.293, 9.936, 7.137], [7.848, 0.608, 9.91], [8.586, 7.048, 11.39], [5.624, 6.323, 10.739], [10.026, 10.475, 7.342], [9.069, 5.483, 11.653], [7.614, 9.796, 6.033], [3.198, 8.731, 6.543], [0.568, 2.601, 8.61], [8.178, 2.247, 20.274], [9.346, 1.275, 5.245], [3.932, 1.304, 11.046], [1.461, 1.271, 8.618], [9.196, 4.045, 5.377], [7.002, 10.795, 14.362], [6.769, 6.029, 9.613], [7.361, 7.255, 12.452], [6.15, 9.936, 8.189], [1.002, 10.329, 8.037], [7.919, 4.307, 11.437], [3.392, 6.002, 7.419], [3.493, 7.612, 7.696], [2.807, 5.266, 10.748], [0.441, 7.893, 5.742], [5.853, 1.203, 6.227], [0.282, 7.858, 7.384], [1.754, 5.787, 7.486], [6.083, 5.442, 6.684], [9.562, 8.31, 11.541], [5.398, 0.643, 10.694], [0.398, 6.431, 8.194], [9.341, 2.633, 6.166], [7.356, 4.533, 9.917], [3.696, 2.744, 10.281], [2.081, 8.043, 5.471], [0.166, 2.857, 7.068], [4.703, 9.292, 6.061], [3.021, 4.09, 9.66], [6.062, 10.117, 6.573], [10.09, 9.16, 5.161], [-0.452, 5.742, 19.155], [6.029, 2.026, 8.688], [6.088, 6.205, 12.311], [9.2, 10.286, 5.937], [0.918, 9.455, 9.422], [1.503, 3.746, 9.203], [1.981, 9.398, 10.656], [9.614, 5.577, 7.599], [9.768, 0.621, 11.565], [-1.139, 3.764, 16.078], [9.785, 2.405, 9.562], [6.267, 6.156, 8.127], [2.593, 7.909, 10.713], [4.55, 5.86, 6.218], [2.992, 0.113, 10.476], [10.116, 6.56, 5.231], [7.469, 5.895, 5.911], [5.995, 3.833, 6.688], [8.076, 2.392, 7.146], [6.324, 0.595, 9.371], [5.019, 6.508, 13.418], [9.087, 5.544, 6.022], [8.895, 1.601, 10.625], [3.85, 4.76, 8.389], [1.22, 9.657, 12.104], [1.182, 6.474, 12.447], [7.981, 7.092, 9.879], [1.78, 6.505, 10.979], [6.465, 2.39, 7.17], [8.323, 2.76, 11.617], [0.595, 6.48, 9.785], [10.089, 9.666, 12.21], [4.849, 10.451, 21.36], [8.883, 3.992, 19.593], [3.191, 1.21, 22.927], [6.683, 2.472, 24.506], [1.57, 8.864, 16.14], [8.628, 9.26, 19.39], [2.648, 7.359, 17.413], [4.929, 3.623, 24.935], [4.318, 7.98, 20.387], [8.347, 9.678, 15.417], [8.429, 5.058, 23.404], [5.397, 2.618, 20.759], [3.19, 6.46, 22.922], [8.436, 1.182, 24.88], [-0.32, 1.216, 22.923], [3.185, 7.72, 24.503], [7.212, 4.647, 18.588], [4.689, 7.706, 17.372], [8.439, 8.873, 24.933], [6.686, 9.188, 23.12], [3.188, 9.187, 23.115], [4.855, 5.355, 21.241], [2.904, 5.945, 18.834], [3.184, 2.472, 24.506], [8.519, 5.133, 21.211], [3.148, 9.616, 20.429], [6.088, 1.993, 18.038], [9.339, 6.715, 17.385], [2.844, 0.999, 15.473], [-0.319, 2.473, 24.505], [3.121, 6.852, 15.487], [-0.32, 3.94, 23.114], [-0.318, 7.723, 24.5], [6.638, 9.716, 19.578], [5.793, 5.342, 16.061], [-0.012, 6.768, 20.884], [4.94, 1.182, 24.878], [3.183, 3.934, 23.111], [1.432, 6.43, 24.865], [8.436, 10.31, 23.407], [6.679, 6.466, 22.923], [1.432, 5.053, 23.401], [6.68, 3.939, 23.116], [-0.325, 6.463, 22.92], [7.923, 10.033, 17.352], [1.423, 10.645, 21.159], [4.227, 10.708, 18.988], [5.116, 7.087, 15.327], [0.971, 6.241, 16.97], [1.433, 8.87, 24.931], [1.437, 5.286, 21.237], [3.184, 6.366, 20.819], [-0.284, 8.364, 18.366], [4.934, 6.43, 24.879], [8.511, 10.489, 21.198], [4.933, 8.872, 24.937], [3.802, 1.357, 17.39], [4.939, 10.306, 23.409], [6.691, 1.215, 22.925], [-0.274, 1.258, 20.841], [6.049, 9.175, 17.635], [4.932, 5.057, 23.406], [8.806, 7.862, 20.777], [8.431, 3.624, 24.933], [1.433, 1.181, 24.874], [6.685, 7.72, 24.507], [1.432, 3.622, 24.931], [4.506, 9.391, 13.947], [0.186, 3.027, 20.121], [-0.315, 9.19, 23.109], [8.43, 6.432, 24.875], [1.436, 10.306, 23.406], [6.641, 8.403, 15.706], [6.647, 6.597, 20.485], [1.839, 1.395, 17.926], [6.722, 4.69, 12.471], [9.758, 9.787, 13.757], [5.172, 2.341, 15.393], [2.293, 9.122, 18.541], [-0.048, 3.09, 15.072], [3.722, 1.46, 12.639], [6.048, 3.641, 17.039], [0.748, 10.085, 17.498], [1.554, 4.048, 18.441], [4.948, 0.622, 14.414], [3.91, 3.371, 17.605], [0.79, 6.915, 14.648], [5.017, 10.435, 16.488], [7.647, 7.588, 18.325], [7.823, 3.184, 16.034], [-0.681, 3.584, 17.646], [-1.072, 7.996, 15.813], [0.986, 1.292, 14.234], [-0.493, 10.809, 19.042], [-0.424, 10.813, 16.033], [6.363, 1.126, 20.543], [1.651, 7.899, 20.82], [9.247, 5.38, 15.814]]}, "run_times": ["melt and quench of 2 cells with the learned potential PET-MAD, 64 runs (170 atoms): 2,102 to 7,234 s each on 4 vCPUs (AMD EPYC, Intel Xeon).", "r²SCAN relaxation, 128 runs (170 atoms): 391 to 4,549 s each on 16 vCPUs (AMD EPYC, Intel Xeon).", "HSE06 single point, 4 runs (170 atoms): 601 to 2,364 s each on 16 vCPUs (AMD EPYC, Intel Xeon)."]}